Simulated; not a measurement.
{"formula": "Rb2Te3", "space_group": "Immm", "property": "band gap", "method": {"name": "HSE06, without phonons or spin–orbit coupling, but for the values that name the coupling", "program": "dft", "known_error": "In our tests on 150 semiconductors to which it gave 1 to 4 eV, HSE06 missed the measured gap by 0.3 eV on average, and was up to about 1 eV too narrow in ionic ones."}, "notes": ["HSE06's band edges were sought on its k-mesh, at points where the ground state's bands lie at or near their edges, and where its own levels pointed to a narrower gap. So a place that symmetry doesn't fix is usually taken from those bands, and is only rough.", "The change that spin–orbit coupling makes to the gap is from HSE06 made self-consistent with it.", "In our tests on 16 gaps under 4 eV, HSE06 with the coupling was 0.2 eV narrower than measured on average, and it can be 1 eV narrower in an ionic crystal.", "Coordinates of k are in the reciprocal axes of the conventional cell."], "structure": {"cell": {"a": 4.364, "b": 8.534, "c": 10.484}, "sites": [["Rb", "4i", 0, 0, 0.2905], ["Te", "2b", 0, 0.5, 0.5], ["Te", "4g", 0, 0.2523, 0]], "relaxed_in": "r²SCAN+rVV10", "starting_structure": "a calculated one from the Alexandria database"}, "values": {"band_gap_eV": 1.25, "gap_type": "indirect", "valence_top_at": "near k = (0.17, 0.5, 0.33)", "conduction_bottom_at": "near k = (0, 0.5, 0)", "least_direct_gap_eV": 1.3, "least_direct_gap_at": "near k = (0, 0.5, 0)", "band_gap_with_spin_orbit_eV": 1.11, "least_direct_gap_with_spin_orbit_eV": 1.2}, "ground_state": {"method": "r²SCAN+rVV10", "program": "dft", "energy_above_hull_meV_per_atom": 0, "band_gap_eV": 0.89, "band_gap_with_spin_orbit_eV": 0.81, "magnetic_order": "none"}, "run_times": {"this_property": ["HSE06 single point with band energies, 3 runs (5 atoms): from 12 s (24 k-points, bands at 3 k-points) to 28 s (108 k-points, bands at 7 k-points) on 16 vCPUs (Intel Xeon), summing to 55 s.", "HSE06+SOC single point with band energies (5 atoms, 24 k-points, bands at 3 k-points): 68 s on 16 vCPUs (Intel Xeon).", "Together these used 33 vCPU-minutes."]}}